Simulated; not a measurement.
{"formula": "La2YPd2AgIn3", "space_group": "Amm2", "property": "optical response and colour of a metal", "method": {"name": "r²SCAN", "program": "dft", "known_error": "In our tests on 21 metals, its reflectance near 633 nm missed the measured one by 4 percentage points in the median, but by 19 to 28 in copper, TiN and AuAl₂, and in an earlier test by 38 in VN."}, "notes": ["The spectrum is that of independent particles, without local fields or spin–orbit coupling. The free electrons' damping isn't calculated, but taken as 0.1 eV. The transitions between bands are smeared by 0.1 eV, and their lifetimes, which would smooth peaks and dips, are left out.", "A reflectance is a flat surface's at normal incidence, and the colour is that of its mirror reflection in daylight. They and ε are means over polarisations. The film is free-standing and has that mean ε, and the sunlight is AM1.5G. The sphere is far smaller than the wavelength, and a value for a range is a mean over photon energy. The dip is the lowest clear local minimum from 390 to 750 nm, and its place is only rough.", "r²SCAN misplaces the f levels of La, so the transitions from or to them are unreliable.", "The lowest plasmon is taken as the first energy at which ε₁ rises through zero with an ε₂ under 2, or under 5 if that zero is sharp. The strongest peak of energy loss can lie far higher. Over 8 eV ε₁ often grazes zero, so the plasmon can be many eV wide, and another zero could have counted. Its energy hasn't been tested against measurement."], "structure": {"cell": {"a": 4.044, "b": 13.62, "c": 7.813}, "sites": [["La", "4d", 0, 0.2082, 0], ["Y", "2a", 0, 0, 0.378], ["Pd", "4e", 0.5, 0.1637, 0.2918], ["Ag", "2a", 0, 0, 0.7894], ["In", "2b", 0.5, 0, 0.0545], ["In", "4e", 0.5, 0.1252, 0.6584]], "relaxed_in": "r²SCAN", "starting_structure": "a calculated one from the Open Quantum Materials Database"}, "values": {"unscreened_plasma_energy_of_free_electrons_eV": 3.25, "least_unscreened_plasma_energy_over_polarisations_eV": 2.24, "polarisation_of_plasmon_and_onset": "along a", "lowest_plasmon_eV": 11.7, "interband_onset_eV": null, "reflectance_percent": {"450 nm": 48, "550 nm": 55, "633 nm": 54, "650 nm": 54}, "permittivity_at_633_nm": {"ε1": -0.41, "ε2": 20}, "dip_in_reflectance": {"wavelength_nm": 400, "reflectance_percent": 47}, "interband_ε2": {"0.5 eV": 42, "0.75 eV": 25, "1 eV": 29, "1.25 eV": 37, "1.5 eV": 28, "2 eV": 20, "3 eV": 12, "5 eV": 6.3}, "plasmonic_quality_−ε1/ε2_at_633_nm": 0.02, "colour_CIELAB": {"L*": 79, "a*": -3, "b*": 6, "C*": 6}, "sunlight_absorbed_by_an_opaque_piece_percent": 43, "daylight_through_a_10_nm_film_percent": 24, "width_of_hyperbolic_range_eV": 0.0, "absorption_of_a_small_sphere_in_water_um2_per_um3": {"400 to 700 nm": 17, "700 to 1350 nm": 4.9}, "mean_interband_ε2_from_800_to_2500_nm": 31}, "ground_state": {"method": "r²SCAN", "program": "dft", "energy_above_hull_meV_per_atom": 18, "magnetic_order": "none"}, "notes_on_the_results": {"notes": ["The free electrons' plasma energy is 3.25 eV (4.6 along a, 2.3 along b and 2.2 along c). The plasmon is given for light polarised along a, where the crystal conducts best. That polarisation's ε₁ first rises through zero at 0.97 eV, but with an ε₂ of 25 that is too damped to count as a plasmon. The lowest zero that is sharp, or has little loss, is the plasmon at 11.70 eV.", "Up to 8 eV, the mean ε₂ of the transitions between bands has a local peak of 37 at 1.2 eV. For light polarised along a, the ε₂ of the transitions between bands is already over 1 at 0.3 eV, the lowest energy that is looked at, so no onset is given. A clear window, in which it stays under 1 just above the plasmon, is looked for only where the plasmon lies under 5 eV.", "At 633 nm, depending on the polarisation, it reflects 49% along a, 57% along b and 56% along c, a contrast of 8 points.", "The absorption of a small sphere of it in water has no strong, clear peak between 0.5 and 5 eV, but rises to 85 μm² per μm³ by 5 eV. The sphere's plasmon needs ε₁ near −3.5 and a small ε₂.", "From 2.55 eV to 3.15 eV, ε₁ is negative for one polarisation and positive for another, and that is the widest of several such stretches. But to count as hyperbolic it has to be larger in size than ε₂ in both, and no such range is 0.05 eV wide. Within that stretch it comes nearest at 2.74 eV, where ε is 1.9 + 13i along a, −2.0 + 13i along b and −1.7 + 13i along c."]}, "run_times": {"this_property": ["r²SCAN single point with independent-particle optics (9 atoms, 288 k-points, 72-point k-mesh for the optics, 166 bands, k·p interpolation between the k-points): 1.7 min on 4 vCPUs (AMD EPYC)."]}}